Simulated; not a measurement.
{"series": "HfO2 with 2 Sc on cation sites and 1 anion vacancy, in a cell of 32 formula units, as a (111) film", "what_changes": "the strain", "about": "These values are gathered from the members' own records, and the series may have further members that aren't given here. A pair of members is compared in the methods that have both. The methods disagree on it if two put it in opposite orders, each by more than any stated margin, and it's otherwise too close to tell if one is within that margin. Signs are counted likewise. A percentage is null where the mean size is within the margin. Agreement between methods doesn't show that they're right.", "quantities": [{"quantity": "the monoclinic (P2₁/c) phase's energy over that of the polar phase in the film's named orientation, in meV per formula unit"}, {"quantity": "the tetragonal (P4₂/nmc) phase's energy over that of the polar phase in the film's named orientation, in meV per formula unit"}, {"quantity": "the best-oriented polar phase's energy over that of the polar phase in the film's named orientation, in meV per formula unit"}, {"quantity": "the polar phase's gap, in eV", "methods_and_checks": ["DFT, from structures that the learned potential PET-MAD proposed. Each semilocal functional has its own relaxations, and any other method is a single point on those of r²SCAN+rVV10. A film is a bulk cell, strained from its own composition's stress-free polar phase. The gap counts a defect's level. The nearest checks against measurements follow. The HSE06 gap, against a film of Hf0.5Zr0.5O2: 6% too high on 1 value (mark 10%). This met our marks."], "agreement": {"margin": 0.03, "all methods": {"on_each_pair's_order": {"agree": 17, "disagree": 0, "too_close_to_tell": 4}}, "r²SCAN against r²SCAN+rVV10": {"on_each_pair's_order": {"agree": 17, "disagree": 0, "too_close_to_tell": 4}, "mean_difference": 0.0971, "mean_absolute_difference_as_percent_of_the_mean_size": 2.5}, "PBEsol against r²SCAN+rVV10": {"on_each_pair's_order": {"agree": 17, "disagree": 0, "too_close_to_tell": 4}, "mean_difference": -0.38, "mean_absolute_difference_as_percent_of_the_mean_size": 9.7}, "LDA against r²SCAN+rVV10": {"on_each_pair's_order": {"agree": 17, "disagree": 0, "too_close_to_tell": 4}, "mean_difference": -0.434, "mean_absolute_difference_as_percent_of_the_mean_size": 11.1}}}, {"quantity": "the barrier to uniform reversal by the tetragonal structure, in meV per formula unit"}, {"quantity": "the barrier to uniform reversal across the cation planes, in meV per formula unit"}, {"quantity": "the barrier on the lowest free path found, in meV per formula unit"}, {"quantity": "the polarisation that reverses by the tetragonal structure, in μC/cm²", "methods_and_checks": ["DFT, from structures that the learned potential PET-MAD proposed. Each semilocal functional has its own relaxations, and any other method is a single point on those of r²SCAN+rVV10. A film is a bulk cell, strained from its own composition's stress-free polar phase. The nearest checks against measurements follow, for r²SCAN+rVV10. The polarisation by the tetragonal route, against spontaneous ones inferred from Y-doped HfO2 films: 12% off on 3 values (mark 20%). This met our marks. That polarisation, against √3 times the remanent one of (111) HfO2 films with Ce, Y or Zr: 2.1 times as large on 5 values (mark 20%); the changes are 46% off; 2 of 2 go the right way. This missed our marks. A remanent value counts only the part of a film that is polar and switches."]}, {"quantity": "the polarisation that reverses across the cation planes, in μC/cm²", "methods_and_checks": ["DFT, from structures that the learned potential PET-MAD proposed. Each semilocal functional has its own relaxations, and any other method is a single point on those of r²SCAN+rVV10. A film is a bulk cell, strained from its own composition's stress-free polar phase. The nearest checks against measurements follow, for r²SCAN+rVV10. The polarisation by the tetragonal route, against spontaneous ones inferred from Y-doped HfO2 films: 12% off on 3 values (mark 20%). This met our marks. That polarisation, against √3 times the remanent one of (111) HfO2 films with Ce, Y or Zr: 2.1 times as large on 5 values (mark 20%); the changes are 46% off; 2 of 2 go the right way. This missed our marks. A remanent value counts only the part of a film that is polar and switches."], "agreement": {"margin": 0.3, "all methods": {"on_each_pair's_order": {"agree": 18, "disagree": 1, "too_close_to_tell": 2}}, "r²SCAN against r²SCAN+rVV10": {"on_each_pair's_order": {"agree": 18, "disagree": 0, "too_close_to_tell": 3}, "mean_difference": 1.39, "mean_absolute_difference_as_percent_of_the_mean_size": 2.0}, "PBEsol against r²SCAN+rVV10": {"on_each_pair's_order": {"agree": 18, "disagree": 0, "too_close_to_tell": 3}, "mean_difference": -0.243, "mean_absolute_difference_as_percent_of_the_mean_size": 0.5}, "LDA against r²SCAN+rVV10": {"on_each_pair's_order": {"agree": 18, "disagree": 1, "too_close_to_tell": 2}, "mean_difference": -0.586}}}]}